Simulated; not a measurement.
{"fragment": "OH", "formula": "HO", "covered_by": "acac*, 3 in the cell, or 1.9 a nm²", "abbreviations": {"acac": "acetylacetonate, C5H7O2"}, "face": "Rh(111)", "about": "Part of a network of reactions for the thermal atomic layer deposition of Rh on itself. The slab was cut from the crystal at rev-vdW-DF2's lattice (a = 3.811 Å), and is 6.6 Å thick, with its lowest 50% of atoms held. In rev-vdW-DF2's tests of this slab with Cl, CO and an adatom, a finer k-mesh than the energies' moved an energy of adsorption by up to 0.01 eV (0.6%), a wider cell (where the site was the same) by 0.04 eV (2.1%), and more held layers by 0.06 eV (3.0%), where the percentages are of those energies' mean size. The clean slab has no moment in rev-vdW-DF2, but r²SCAN+rVV10 has a magnetic state that is 3 meV an atom lower, which isn't used.", "method": "Plane-wave PAW DFT in our DFT code. rev-vdW-DF2 made the structures and vibrations, from starts that learned potentials proposed, and r²SCAN+rVV10, optB88-vdW and RPBE are single points on those structures. optB88-vdW is close kin to rev-vdW-DF2, so their agreement shows little. RPBE has no dispersion, so it binds large fragments too weakly, to the slab and to each other. A star marks what is adsorbed. Energies are electronic, with no zero-point energy unless they say so. PET-MAD ran with D3 dispersion. The slab is Rh100, with its lowest 50 atoms held, in a cell of 1.57 nm² by 25 Å, with a dipole correction. Its k-mesh is 2×2 shifted for structures and 3×3 for energies, which are extrapolated from a Gaussian smearing of 0.2 eV. Each energy had a search for lower electronic states. rev-vdW-DF2's also tested for a magnet, and the other methods have spin only where it found one. In a bond or a structure the slab's atoms are marked (s) and the layer's (l), and z is from the slab's highest atom under the layer alone. Atoms count as bonded within 1.22 times the sum of their covalent radii plus 0.1 Å, and hollows of different stacking aren't told apart. Wavenumbers are with the slab held still, so by the reduced mass the stretch of a bond to one of its atoms is too low, by up to about half where that atom is much the lighter. The layer is held still too, so the stretch of a heavy atom's bond to one of its light atoms can be several times too low. The layer's copies are spectators, and whatever the equation names is added to them. Every structure has that same count, which stay whole on the slab but are arranged anew, and its energy is taken against the layer alone, as its own search arranged it, which needn't be the lowest way. What is added can squeeze the spectators into the rest of a small cell, which can cost more than on a wide face at this coverage. Only a metal atom that is added, bare or in a complex, may bond to spectators, and not if one of its ligands is their like. Any other bond to one counts as another species, and so as another step. Whether such a layer would form, or last at a process's temperature, isn't tested here.", "the_layer_alone_in_rev-vdW-DF2": {"copies_by_their_bonds": {"C to 1 Rh (×3); O to 1 Rh; O to 2 Rh": 3}}, "known_errors": ["Against 9 binding energies of H, O and small molecules on Ru, Rh and Ir, derived from measurements, the mean absolute error was 0.33 eV (29% of the mean size) in rev-vdW-DF2, 0.49 (43%) in r²SCAN+rVV10, 0.33 (29%) in optB88-vdW and 0.29 (25%) in RPBE. In rev-vdW-DF2, all of them were too strong. RPBE's error is mostly that of NH₃ and two alkanes, which it binds too weakly or not at all. In rev-vdW-DF2, 7 differences between them of over 0.2 eV (0.61 on average) were 25% off, and 100% had the right sign. So rev-vdW-DF2 missed our pass mark (0.2 eV and 25%, with differences under 50% off and 85% right in sign). Trends between faces are barely tested. No measured case had a halogen, a precursor or a large ligand, or was on Mo or a compound.", "That check is of clean faces. Among spectators only two values were checked, water's binding among O on Ru and CO's barrier to burning among O on Rh (with 0.44 of a layer, against the measured 0.5), and the mean absolute error was 0.18 eV (20% of the mean size) in rev-vdW-DF2, 0.33 (37%) in r²SCAN+rVV10, 0.18 (21%) in optB88-vdW and 0.27 (30%) in RPBE. These are too few for a pass.", "A lower arrangement may exist. A fragment that is no step's reactant has seldom had such a start.", "Of 161 random states and tops on covered faces, a search twice as long from another seed found one lower by over 0.1 eV for 29 (18%), by 1.12 eV at most, and only a higher one for 25. It found one for 1 of the 2 that had none.", "In 14 random cases with no spin in the narrower cells, VASP's r²SCAN+rVV10 gave the saddles' heights over their two ends within 0.008 eV of this program's on average (1.0% of their mean size), and 0.04 eV at worst."], "search": "The learned potential PET-MAD relaxed 56 starts, and then 32 changes to the lowest. Some were set aside, as a spectator broke up (2 starts); it bonded to a spectator (1 start). Another learned potential relaxed the lowest again. DFT relaxed 4 of the proposed structures.", "reaction": "H2O(g) → OH* + 0.5 H2(g)", "its_energy_eV": {"covered": {"rev-vdW-DF2": -0.17, "r²SCAN+rVV10": -0.29, "optB88-vdW": -0.21, "RPBE": 0.43, "range": "0.72 eV, 262% of their mean size (0.12 eV without RPBE)", "signs": "differ, but only by RPBE's"}, "clean": {"rev-vdW-DF2": -0.02, "r²SCAN+rVV10": -0.18, "optB88-vdW": -0.05, "RPBE": 0.53}}, "rise_from_the_clean_face_eV": {"rev-vdW-DF2": -0.15, "r²SCAN+rVV10": -0.11, "optB88-vdW": -0.16, "RPBE": -0.1, "range": "0.06 eV, 46% of their mean size (0.05 eV without RPBE)", "signs": "agree"}, "in_rev-vdW-DF2": {"bonded": "O to 2 Rh", "bonded_on_the_clean_face": "O to 3 Rh", "bonds_to_the_slab_Å": {"O1–Rh(s)": [2.12, 2.13]}, "own_bonds_Å": {"O1–H2": 0.99}, "bader_charge_e": -0.41, "bader_charges_e": {"O1": -0.99, "H2": 0.58}, "work_function_eV": {"the_layer_alone": 4.37, "with_it": 4.38}, "wavenumbers_cm-1": "224 237 400 812 894 3388", "to_the_nearest_spectators_Å": ["H2–O(l) 1.83", "O1–H(l) 2.59", "O1–H(l) 3.41"], "structure_Å": "O1 0.00 0.00 1.53; H2 -0.77 0.47 1.93; Rh(s) -0.69 -1.16 -0.11; Rh(s) 0.64 1.14 -0.13; O(l) -2.31 1.46 1.87; H(l) 2.44 0.34 2.36; H(l) -2.34 -2.33 2.39"}, "notes": ["Some of the clean face's values are from a cell of another width."], "run_times": ["a search for a fragment's layers with the learned potential PET-MAD (226 atoms): 5,466 s on 16 vCPUs (AMD EPYC).", "anneals by molecular dynamics, and relaxations with a learned potential, and not DFT (142 atoms): 129 s on one shared H100.", "relaxations with a learned potential, and not DFT, 2 runs (142 to 144 atoms): 2 s each on one shared H100.", "rev-vdW-DF2 relaxation of a slab in our DFT code, 9 runs (142 to 144 atoms): 173 to 337 s each on 16 vCPUs (AMD EPYC).", "a run of our DFT code that needed more memory (142 atoms): 953 s on 16 vCPUs (AMD EPYC).", "rev-vdW-DF2 single point on a slab in our DFT code, with a search for lower electronic states (142 atoms): 484 s on 32 vCPUs (AMD EPYC).", "a search for a fragment's poses with the learned potential PET-MAD (102 atoms): 119 s on 16 vCPUs (AMD EPYC).", "a search for a fragment's poses among spectators with the learned potential PET-MAD (144 atoms): 491 s on 16 vCPUs (AMD EPYC).", "rev-vdW-DF2 single point on a slab in our DFT code, with a search for lower electronic states, 3 runs (142 to 144 atoms): 87 to 1,574 s each on 16 vCPUs (AMD EPYC).", "r²SCAN+rVV10 single point on a slab in our DFT code, with a search for lower electronic states, 2 runs (142 to 144 atoms): 516 to 559 s each on 16 vCPUs (AMD EPYC).", "optB88-vdW single point on a slab in our DFT code, with a search for lower electronic states, 2 runs (142 to 144 atoms): 153 to 193 s each on 16 vCPUs (AMD EPYC).", "RPBE single point on a slab in our DFT code, with a search for lower electronic states, 2 runs (142 to 144 atoms): 100 to 143 s each on 16 vCPUs (AMD EPYC).", "rev-vdW-DF2 force constants of an adsorbate by finite differences in our DFT code (144 atoms): 638 s on 16 vCPUs (AMD EPYC)."]}